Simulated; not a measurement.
{"formula": "Sc9MgIn2", "space_group": "P4/mmm", "property": "Bader charges", "method": {"name": "r²SCAN, with Bader's analysis of an all-electron density by linearised augmented plane waves (LAPW), on the structure that was relaxed by PAW", "program": "The DFT code, after a first analysis in the DFT code", "known_error": "LAPW is used since a first analysis by PAW showed a very flat density between the atoms. There a small change of the density can create, remove or multiply the electrons outside the atoms, and the DFT code warns that even a small error or strain can change an atom's charge by over 1 e. We give no figure for LAPW's own error, and these values are for one functional, one volume and one k-mesh, and for its default basis. A larger basis can still change or remove a faint maximum."}, "notes": ["Sites are numbered by element in the order of the structure's list, and are given only where an element's atoms differ by 0.05 e or more.", "A Bader charge is not an oxidation state: in a salt it's usually smaller, and in an alloy it also counts how the atoms share the space.", "Our own script averages the atoms' charges, and gives any maximum of the density on a bond between two like atoms of a non-metal or metalloid to those atoms.", "Electrons between the atoms, as in an electride, count as an atom's unless the density has a maximum there.", "The remaining notes are on the crystal's structure and ground state.", "r²SCAN can give a metal moments that are too large, or that the real one lacks, and can choose the wrong order."], "structure": {"cell": {"a": 4.538, "c": 13.732}, "sites": [["Sc", "1a", 0, 0, 0], ["Sc", "2e", 0, 0.5, 0.5], ["Sc", "2g", 0, 0, 0.3364], ["Sc", "4i", 0, 0.5, 0.1715], ["Mg", "1c", 0.5, 0.5, 0], ["In", "2h", 0.5, 0.5, 0.335]], "relaxed_in": "r²SCAN", "starting_structure": "a calculated one from the Alexandria database"}, "values": {"mean_charges_e": {"Sc": 0.66, "Mg": -0.71, "In": -2.46}, "charges_of_unlike_sites_e": {"Sc1": 0.62, "Sc2": 0.91, "Sc3": 0.47, "Sc4": 0.64}, "mean_basin_volumes_Å3": {"Sc": 19.1, "Mg": 26.9, "In": 40.8}, "electrons_outside_the_atoms_per_formula_unit": 0.3}, "ground_state": {"method": "r²SCAN", "program": "dft", "energy_above_hull_meV_per_atom": 33, "magnetic_order": "ferromagnetic"}, "notes_on_the_results": {"notes": ["The density has maxima away from the nuclei, whose 0.30 electrons per formula unit belong to no atom.", "The cell's one such maximum is faint: on the way to a nearby nucleus the density falls by only 0.18%. The charges of a formula unit's atoms add up to the electrons outside the atoms, and so depend on it too.", "No other run in this record confirms LAPW's figures.", "The LAPW run was spin-polarised, and its cell of 12 atoms ended with an absolute magnetisation of 6.00 μB, for the first analysis's 5.98."]}, "run_times": {"this_property": ["r²SCAN single point with Bader charges (12 atoms, 324 k-points, spin-polarised): 52 s on 16 vCPUs (AMD EPYC).", "r²SCAN all-electron LAPW single point with Bader charges (12 atoms, 324 k-points, spin-polarised): 8.4 min on 4 vCPUs (Intel Xeon).", "Together these used 47 vCPU-minutes."]}}